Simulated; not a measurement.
{"step": "AlF* + H* → Al* + HF*", "face": "RuAl(100)", "about": "Part of a network of reactions for the thermal atomic layer deposition of RuAl on itself. The slab was cut from the crystal at rev-vdW-DF2's lattice (a = 2.993 Å), and is 8.8 Å thick, with its lowest 57% of atoms held and Al outermost. In rev-vdW-DF2 it had the lowest surface energy of 8 endings of 5 low-index faces that aren't polar, each in its smallest cell, at chemical potentials midway between those of the film's equilibria with its two neighbouring solids. In rev-vdW-DF2's tests of this slab with Cl, CO and an adatom, a finer k-mesh than the energies' moved an energy of adsorption by up to 0.02 eV (0.9%), a wider cell (where the site was the same) by 0.02 eV (0.9%), and more held layers by 0.02 eV (1.2%), where the percentages are of those energies' mean size.", "method": "Plane-wave PAW DFT in our DFT code. rev-vdW-DF2 made the structures and vibrations, from starts that learned potentials proposed, and r²SCAN+rVV10, optB88-vdW and RPBE are single points on those structures. optB88-vdW is close kin to rev-vdW-DF2, so their agreement shows little, and RPBE has no dispersion, so it binds large fragments too weakly. A star marks what is adsorbed. Each fragment is alone in its cell on a clean face, where a film that grows is crowded and rough. Energies are electronic, with no zero-point energy unless they say so. The slab is Al48Ru36, with its lowest 48 atoms held, in a cell of 1.07 nm² by 27.5 Å, with a dipole correction. Its k-mesh is 2×2 shifted for structures and 3×3 for energies, which are extrapolated from a Gaussian smearing of 0.2 eV. Each energy had a search for lower electronic states. rev-vdW-DF2's also tested for a magnet, and the other methods have spin only where it found one. Wavenumbers are with the slab held still, so by the reduced mass the stretch of a bond to one of its atoms is too low, by up to about half where that atom is much the lighter. Reactants and products are each at their lowest found, and apart, from runs that aren't among those timed here. Atoms count as bonded within 1.22 times the sum of their covalent radii plus 0.1 Å, and hollows of different stacking aren't told apart.", "search": "The learned potential PET-MAD began 18 scans and 40 guesses with the bonds half made, and refined the lowest, which it also tried at 24 other places. Another learned potential climbed from 32 copies of the lowest tops. DFT tried 2 of the lowest paths, and a lower one may exist. Moves between sites and conformers are taken to be faster than the step. One calculator jumped between all these structures, which is the likely cause of any warning on its trajectory's energy.", "known_errors": ["Against 15 barriers of small molecules on Ru, Rh, Ir and NiAl, derived from measurements (three are those of functionals that match molecular beams, one of them RPBE), the mean absolute error was 0.41 eV (46% of the mean size) in rev-vdW-DF2, 0.50 (55%) in r²SCAN+rVV10, 0.35 (39%) in optB88-vdW and 0.16 (18%) in RPBE. On average rev-vdW-DF2 put the 7 from the gas 0.56 eV (77%) too low, the 5 splittings on the surface 0.29 eV (31%) too low and the 3 recombinations 0.28 eV (22%) too high. In rev-vdW-DF2, 29 differences between them of over 0.2 eV (0.87 on average) were 58% off, and 86% had the right sign. So rev-vdW-DF2 missed our pass mark (0.2 eV and 25%, with differences under 50% off and 85% right in sign). RPBE met it. Trends between faces are barely tested. No measured case had a halogen, a precursor or a large ligand, or was on Mo or a silicide.", "In all 26 whole reactions that were checked against tabulated enthalpies (of metal halides, carbonyls and RuO₄), all four methods put the way from the gaseous precursor to the film too far uphill, by a mean 1.6 to 1.9 eV a molecule (47% to 57% of the mean size). Their spread doesn't show this error, and how it's shared among the steps is unknown.", "A random 162 steps were searched again on PET-MAD alone, about three times as hard and from another seed. In rev-vdW-DF2 its top was over 0.1 eV lower (about 14% of a typical barrier) in 24, and that much higher in 11. Only 10 of the lower ones were converged saddles that lead to the products, and those were at most 0.5 eV lower.", "As a test of the program alone, VASP made r²SCAN+rVV10 single points on the same structures for 1099 steps of smaller fragments without spin. Its barriers differed from our DFT code's by a mean 0.004 eV (0.6% of their mean size), and by at most 0.03."], "outcome": "The top is a saddle that was converged on DFT's forces, with a negative curvature along its mode. DFT relaxations from its two sides gave the structures before and after it. Those could stop at 0.05 eV/Å, so either may be a shelf and no true minimum.", "reaction_energy_eV": {"rev-vdW-DF2": 1.95, "r²SCAN+rVV10": 1.92, "optB88-vdW": 2.11, "RPBE": 1.74, "range": "0.37 eV, 19% of their mean size (0.19 eV without RPBE)", "signs": "agree"}, "in_rev-vdW-DF2": {"apart": {"AlF*": "Al to 4 Al; F to 1 Al", "H*": "H to 1 Al", "Al*": "Al to 4 Al", "HF*": "no bond to the slab"}, "along_the_path": {"before": {"eV_against_the_top_on_the_structures_mesh": -3.01, "parting_Al1–F2_Å": 1.9, "forming_F2–H3_Å": 2.58, "bonded": "Al to 4 Al and 1 Ru; F to 1 Al; H to 1 Al"}, "top": {"eV_against_the_top_on_the_structures_mesh": 0.0, "parting_Al1–F2_Å": 2.08, "forming_F2–H3_Å": 1.1, "bonded": "Al to 4 Al"}, "after": {"eV_against_the_top_on_the_structures_mesh": -0.67, "parting_Al1–F2_Å": 3.96, "forming_F2–H3_Å": 1.0, "bonded": "Al to 4 Al; F to 1 Al"}}, "at_the_top": {"bonds_to_the_slab_Å": {"Al1–Al(s)": [2.72, 2.73, 2.78, 2.79]}, "own_bonds_Å": {"Al1–F2": 2.08, "Al1–H3": 2.0, "F2–H3": 1.1}, "bader_charge_e": -0.35, "bader_charges_e": {"Al1": 0.2, "F2": -0.8, "H3": 0.25}, "work_function_eV": {"clean": 3.36, "with_it": 4.18}, "largest_move_of_a_slab_atom_Å": 0.22, "wavenumbers_cm-1": "638i 33 89 121 176 181 472 559 1466"}}, "notes_on_the_results": {"doubts": ["The minimum just before the top, with the reactants side by side, lies 0.60 eV below them apart, so the barrier from there is that much higher."]}, "run_times": ["a search for a fragment's poses with the learned potential PET-MAD (86 atoms): 107 s on 16 vCPUs (Intel Xeon).", "a search for a step's saddles with the learned potential PET-MAD (87 atoms): 1,643 s on 16 vCPUs (AMD EPYC).", "rev-vdW-DF2 search for a saddle and its ends in our DFT code, with the learned potential PET-MAD choosing the steps, 2 runs (87 atoms): 678 to 1,513 s each on 16 vCPUs (Intel Xeon).", "rev-vdW-DF2 relaxation of a slab in our DFT code (84 atoms): 28 s on 16 vCPUs (AMD EPYC).", "rev-vdW-DF2 single point on a slab in our DFT code, with a search for lower electronic states, 3 runs (84 to 87 atoms): 16 to 334 s each on 16 vCPUs (AMD EPYC, Intel Xeon).", "r²SCAN+rVV10 single point on a slab in our DFT code, with a search for lower electronic states, 2 runs (84 to 87 atoms): 105 to 132 s each on 16 vCPUs (AMD EPYC).", "optB88-vdW single point on a slab in our DFT code, with a search for lower electronic states, 2 runs (84 to 87 atoms): 30 to 73 s each on 16 vCPUs (AMD EPYC, Intel Xeon).", "RPBE single point on a slab in our DFT code, with a search for lower electronic states, 2 runs (84 to 87 atoms): 25 to 27 s each on 16 vCPUs (AMD EPYC).", "searches for saddles and their ends with a learned potential, and not DFT (87 atoms): 28 s on one shared H100.", "rev-vdW-DF2 force constants of an adsorbate by finite differences in our DFT code (87 atoms): 388 s on 16 vCPUs (AMD EPYC)."]}